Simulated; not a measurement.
{"formula": "Y5Pd2Bi", "space_group": "I4/mcm", "property": "relaxed structure and formation energy", "method": {"name": "r²SCAN", "program": "our DFT code", "known_error": "On alloys and other crystals with few anions or none in our tests, it missed measured formation enthalpies by 0.05 eV per atom and volumes by 1.5% on average. Its competing phases and elements may have used any of our builds. Put on one zero, their energies agreed within 0.13 meV per atom in nine of ten, but about one magnetic run in fifty ended in another state."}, "notes": ["A learned potential took the relaxation's first steps, and DFT finished it. No distortion of lower symmetry was looked for, except any that an order of spins or orbitals brings, so the crystal may be unstable against one.", "The values with spin–orbit coupling rest on a further run, with no atom moved. All the others leave it out. In our tests on six compounds, our DFT code and VASP differed by 0.01 eV per atom on average in the coupling's effect on the formation energy.", "The hull is built from a list of measured and predicted phases of these elements, in the same method. Most of those were relaxed by a learned potential and then loosely by DFT, which in a few left the potential's cell as it was.", "In our tests the cohesive energies of 22 transition metals missed by 0.4 eV per atom on average, and a compound carries its elements' errors in proportion.", "Without spin–orbit coupling, which lowers free atoms of Tl, Pb, Bi and Po, the cohesive energy is too high.", "The states at the Fermi level are averaged over about 0.1 eV.", "A label such as Y1 counts that element's sites, in the structure's order.", "The formation energy is relative to hcp Y (ferromagnetic in r²SCAN, unlike the real metal; the moments lower that metal by about 40 meV per Y atom), fcc Pd (ferromagnetic in r²SCAN, unlike the real metal; the moments lower that metal by about 10 meV per Pd atom) and rhombohedral Bi.", "Our list of phases has no other structure of this formula, so none was compared.", "The relaxed crystal is itself among the listed phases, one from the Materials Project."], "structure": {"cell": {"a": 7.844, "c": 13.674}, "sites": [["Y", "4c", 0, 0, 0], ["Y", "16l", 0.1543, 0.6543, 0.1402], ["Pd", "8h", 0.3629, 0.8629, 0], ["Bi", "4a", 0, 0, 0.25]], "relaxed_in": "r²SCAN", "before_relaxation": {"source": "a calculated one from the Materials Project", "space_group": "I4/mcm", "cell": {"a": 7.834, "c": 13.744}, "sites": [["Y", "4c", 0, 0, 0], ["Y", "16l", 0.1543, 0.6543, 0.1403], ["Pd", "8h", 0.3624, 0.8624, 0], ["Bi", "4a", 0, 0, 0.25]]}}, "values": {"formation_energy_eV_per_atom": -0.757, "energy_above_hull_meV_per_atom": 4, "cohesive_energy_eV_per_atom": 4.64, "band_gap_eV": 0.0, "states_at_fermi_level_per_eV_per_atom": 0.71, "unenhanced_sommerfeld_coefficient_mJ_per_K2_per_mol_of_atoms": 1.67, "density_g_per_cm3": 6.84, "volume_Å3_per_atom": 26.29, "magnetic_order": "none", "formation_energy_with_spin_orbit_eV_per_atom": -0.745, "band_gap_with_spin_orbit_eV": 0.0, "states_at_fermi_level_with_spin_orbit_per_eV_per_atom": 0.71, "dimensions_of_bonding": 3, "is_polar": false, "nearest_neighbours_Å": {"Y–Pd": 2.99, "Y–Bi": 3.33}, "neighbours": {"Y1": "4 Pd at 3.04 Å, 2 Bi at 3.42 Å and 8 Y at 3.53 Å", "Y2": "3 Pd (2 at 2.99 and 1 at 3.00 Å), 2 Bi at 3.33 Å and 7 Y at 3.42 to 3.86 Å", "Pd": "8 Y (4 at 2.99, 2 at 3.00 and 2 at 3.04 Å) and 1 Pd at 3.04 Å", "Bi": "10 Y (8 at 3.33 and 2 at 3.42 Å)"}, "lowest_mixture_of_other_formulas": [{"formula": "Y5PdBi2", "space_group": "Pnma", "share_of_atoms": 0.5, "formation_energy_eV_per_atom": -0.82, "structure_is_by_analogy": true}, {"formula": "YPd", "space_group": "Cmcm", "share_of_atoms": 0.25, "formation_energy_eV_per_atom": -0.921, "structure_is_from": "the Materials Project"}, {"formula": "Y3Pd", "space_group": "Pnma", "share_of_atoms": 0.25, "formation_energy_eV_per_atom": -0.481, "structure_is_from": "the Materials Project"}], "energy_above_that_mixture_meV_per_atom": 4}, "notes_on_the_results": {"notes": ["No lower state came from starting with parallel spins."]}, "run_times": {"relaxation_and_ground_state": ["The learned potential PET-MAD, first guess at the structure, which DFT may not use (16 atoms): 17 s on 4 vCPUs (AMD EPYC).", "Our DFT code, r²SCAN single point, 4 runs (16 atoms): from 13 s (75 k-points, light settings) to 36 s (75 k-points, spin-polarised, light settings) on 4 vCPUs (AMD EPYC), summing to 99 s.", "Our DFT code, r²SCAN single point (16 atoms, 245 k-points): 10 s on 16 vCPUs (AMD EPYC).", "Our DFT code, r²SCAN relaxation (16 atoms, 5×5×5 k-mesh, 5 steps): 15 s on 16 vCPUs (AMD EPYC).", "Our DFT code, r²SCAN single point with band energies (16 atoms, 5×5×5 k-mesh, bands at 70 k-points): 18 s on 16 vCPUs (AMD EPYC).", "Our DFT code, r²SCAN single point with density of states (16 atoms, 75 k-points, 600-point k-mesh for the density of states): 14 s on 16 vCPUs (AMD EPYC).", "Our DFT code, r²SCAN+SOC single point with density of states (16 atoms, 75 k-points, 600-point k-mesh for the density of states): 57 s on 16 vCPUs (AMD EPYC).", "Together these used 38 vCPU-minutes."]}}